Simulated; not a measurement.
{"formula": "BaBi2O4", "space_group": "C2/m", "property": "point defect", "of": {"defect": "F on O's site", "site": ["O", "4i", 0.3367, 0, 0.5785]}, "method": {"name": "HSE06 supercell at one k-point, with the atoms held where r²SCAN+rVV10 left them after a search in PBEsol, and corrected for its size", "program": "VASP 6.6.1, with our DFT code for the band gap and the permittivities, and pydefect 0.10.1 for the correction", "known_error": "Twenty donors' levels were 0.13 eV from measured ones on average, but the eight deeper than 0.1 eV were 0.3 off and the worst 1.2."}, "notes": ["Charges from +1 to −1 were calculated, in a supercell of 56 atoms whose images lie 10.7 Å apart. There, at one mean-value k-point, away from Γ, VASP relaxed twelve defect structures with PBEsol, and then, with r²SCAN+rVV10, the best at each charge that the defect held. A relaxation stops, often at its first step in the second functional, once it is predicted to gain under 4 meV more in the first or 8 meV in the second, and that gain is counted. One that runs out of steps may have up to 50 meV left. The size correction (after Kumagai and Oba) uses a static permittivity of 9 to 38 by axis. Of three sites it is on the one that is lowest at a charge of +1, by 0.70 and 0.80 eV in PBEsol. Its other charges were started only there, and on another site its levels may differ. Of the four sites that O has, only three were calculated.", "Only the nearest neighbours are listed, so longer bonds may be left out.", "In such a compound of Bi, HSE06's gap may be too wide as well as too narrow, and the levels' depths err with it.", "The remaining notes are on the crystal's structure and ground state.", "Without spin–orbit coupling, a wide gap in r²SCAN+rVV10 of an oxide of Bi is typically within about 10% of the measured edge of absorption.", "With spin–orbit coupling a gap in r²SCAN+rVV10 is usually too narrow, so it needn't be nearer the real one than the gap without."], "caution": "The crystal's structure or ground state is in some doubt; see the notes after the results.", "values": {"host_band_gap_eV": 3.72, "stable_charges": [1, -1], "transition_levels": [{"charges": "+1/-1", "above_valence_band_eV": 3.33, "below_conduction_band_eV": 0.38}]}, "structure": {"cell": {"a": 19.614, "b": 4.425, "c": 6.076, "beta": 91.65}, "sites": [["Ba", "4i", 0.232, 0, 0.2672], ["Bi", "4i", 0.0993, 0, 0.8142], ["Bi", "4i", 0.4296, 0, 0.736], ["O", "4i", 0.0843, 0, 0.165], ["O", "4i", 0.2022, 0, 0.8403], ["O", "4i", 0.3367, 0, 0.5785], ["O", "4i", 0.4033, 0, 0.0739]], "relaxed_in": "r²SCAN+rVV10", "starting_structure": "a calculated one, made by putting other elements into a structure from the Materials Project or the Crystallography Open Database and relaxing it with the learned potential PET-OMat"}, "ground_state": {"method": "r²SCAN+rVV10", "program": "our DFT code", "energy_above_hull_meV_per_atom": 0, "magnetic_order": "none"}, "notes_on_the_results": {"notes": ["VASP then ran HSE06 on three of the defect's structures and on the perfect cell, with the atoms held. Those are the states that were stable in r²SCAN or might become so, and the hybrid hasn't tested any other charge. The valence-band top is the perfect cell's highest level, moved by r²SCAN's step from its k-point to the true top, and the gap of 3.7 eV is HSE06's by our DFT code. These values leave out spin–orbit coupling, which narrows the ground state's gap by 0.16 eV.", "As the Fermi level rises through the gap, the defect's charge goes from +1 to −1. (+1/−1) lies 3.33 eV above the valence-band top and 0.38 eV below the conduction-band bottom. It takes more than one electron at once (negative U), and there the charge 0 lies 0.18 eV higher.", "Counting from the valence-band top, the study from r²SCAN+rVV10's energies, in the same gap, has (+1/−1) at 3.26 eV.", "At a charge of +1, it has 1 Bi at 2.32 Å and 3 Ba at 2.79 to 2.86 Å, where O had 1 Bi at 2.03 Å and 3 Ba at 2.76 Å. At a charge of −1, it has 3 Bi at 2.53 to 3.52 Å, 3 Ba at 2.59 to 3.52 Å and 2 O at 2.70 to 2.84 Å, where O had 2 Bi at 2.03 to 3.51 Å and 3 Ba at 2.76 Å, and lies 1.0 Å off the site.", "The remaining notes are on the crystal's structure and ground state.", "The crystal's relaxation moved far from the starting structure."]}, "run_times": {"this_property": ["Our DFT code, r²SCAN single point (14 atoms, 36 k-points): 8 s on 4 vCPUs (AMD EPYC 9R45).", "Our DFT code, r²SCAN single point (14 atoms, 144 k-points): 12 s on 16 vCPUs (AMD EPYC).", "Our DFT code, r²SCAN single point with band energies, 4 runs (14 atoms): from 13 s (100 k-points, bands at 4 k-points) to 29 s (36 k-points, bands at 90 k-points) on 4 vCPUs (Intel Xeon), summing to 86 s.", "Our DFT code, HSE06 single point with band energies (14 atoms, 25 k-points, bands at 6 k-points): 93 s on 16 vCPUs (AMD EPYC).", "Our DFT code, r²SCAN DFPT Γ-point phonons, permittivity and Born charges with their ground state (14 atoms, 36 k-points, further k-points of its own for the field's response): 1.7 min on 4 vCPUs (Intel Xeon 6975P-C).", "pydefect, finite-size charge corrections, 13 runs: 2 to 3 s each on 4 vCPUs (AMD EPYC), summing to 30 s.", "Its runs, timed or not, include those on the perfect crystal, and the semilocal search for the defect's structures."]}}